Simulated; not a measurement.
{"formula": "TlSb(CO3)2", "space_group": "C2/c", "property": "band gap", "method": {"name": "HSE06, without phonons or spin–orbit coupling, but for the values that name the coupling", "program": "dft", "known_error": "In our tests on 56 compounds of Tl, Pb or Bi, HSE06 without spin–orbit coupling missed the measured gap by 0.5 eV on average, and was usually too wide."}, "notes": ["HSE06's band edges were sought on its k-mesh, at points where the ground state's bands lie at or near their edges, and where its own levels pointed to a narrower gap. So a place that symmetry doesn't fix is usually taken from those bands, and is only rough.", "The change that spin–orbit coupling makes to the gap is from HSE06 made self-consistent with it.", "In our tests on 16 gaps under 4 eV, HSE06 with the coupling was 0.2 eV narrower than measured on average, and it can be 1 eV narrower in an ionic crystal.", "Coordinates of k are in the reciprocal axes of the conventional cell."], "caution": "The crystal's structure or ground state is in some doubt; see the notes after the results.", "structure": {"cell": {"a": 10.645, "b": 8.009, "c": 7.811, "beta": 120.03}, "sites": [["Tl", "4e", 0, 0.0446, 0.25], ["Sb", "4e", 0, 0.5747, 0.25], ["C", "8f", 0.2119, 0.3831, 0.2958], ["O", "8f", 0.0774, 0.3853, 0.1375], ["O", "8f", 0.1857, 0.1927, 0.6987], ["O", "8f", 0.2182, 0.4722, 0.4394]], "relaxed_in": "r²SCAN+rVV10", "starting_structure": "a calculated one from the Alexandria database"}, "values": {"band_gap_eV": 4.42, "gap_type": "indirect", "valence_top_at": "near k = (0.84, 0, −0.61)", "conduction_bottom_at": "zone-boundary point k = (1, 0, 0)", "least_direct_gap_eV": 4.48, "least_direct_gap_at": "zone-boundary point k = (1, 0, 0)", "band_gap_with_spin_orbit_eV": 4.22, "least_direct_gap_with_spin_orbit_eV": 4.29}, "ground_state": {"method": "r²SCAN+rVV10", "program": "dft", "energy_above_hull_meV_per_atom": 37, "band_gap_eV": 3.57, "band_gap_with_spin_orbit_eV": 3.37, "magnetic_order": "none"}, "notes_on_the_results": {"notes": ["The remaining notes are on the crystal's structure and ground state.", "The crystal's relaxation moved far from the starting structure.", "The crystal's strongest bonds, judged by their lengths, formed chains before its relaxation, and now form a three-dimensional network."]}, "run_times": {"this_property": ["HSE06 single point with band energies, 2 runs (20 atoms): 16 s (18 k-points, bands at 6 k-points) and 19 s (16 k-points, bands at 2 k-points) on 16 vCPUs (Intel Xeon).", "HSE06+SOC single point with band energies (20 atoms, 16 k-points, bands at 2 k-points): 87 s on 16 vCPUs (Intel Xeon).", "Together these used 33 vCPU-minutes."]}}